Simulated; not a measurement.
{"formula": "Na4FePtO6", "space_group": "C2", "property": "magnetic ground state among collinear orders", "method": {"name": "r²SCAN+U (U = 2.5 eV on Fe)", "program": "dft", "known_error": "On oxides and halides with a U in our tests, it told rightly whether a magnet has a net moment or is an antiferromagnet in 158 of 184, missed measured ordered moments by 0.3 μB on average, and gave an order to 10 of 11 that really have none. Its competing phases and elements may have used any of our builds. Put on one zero, their energies agreed within 0.13 meV per atom in nine of ten, but about one magnetic run in fifty ended in another state."}, "notes": ["The moments are spins alone, and a site's is that within a sphere whose radius is about 0.4 of its atom's shortest bond.", "The values with spin–orbit coupling rest on a further run, with no atom moved and the spins started along c. All the others leave it out.", "The polarisation is averaged over about 0.1 eV."], "caution": "Some of these results are doubtful; see the notes after them.", "values": {"magnetic_order": "ferrimagnetic", "kind_of_order_is_decided_in_this_method": false, "net_moment_μB_per_formula_unit": 4.0, "magnetisation_T": 0.35, "site_moments_μB": {"Fe": 3.92, "Pt": -0.25}, "spin_polarisation_at_fermi_level_percent": 100, "whole_band_gap_of_the_insulating_spin_eV": 2.38, "with_spin_orbit": {"sizes_of_spin_moments_μB": {"Fe": 3.94, "Pt": 0.22}, "net_spin_moment_μB_per_formula_unit": 4.19}, "without_it_on_the_same_k_points": {"sizes_of_spin_moments_μB": {"Fe": 3.92, "Pt": 0.25}, "net_spin_moment_μB_per_formula_unit": 4.0}, "list_of_orders": [{"order": "parallel spins on Fe with Pt opposed", "energy_meV_per_magnetic_atom": -28}, {"order": "spins opposed in all of the Fe–Fe pairs at 5.38 Å and none at 5.64 Å", "energy_meV_per_magnetic_atom": -28}, {"order": "spins opposed in half of the Fe–Fe pairs at 5.38 Å and all at 5.64 Å", "energy_meV_per_magnetic_atom": -26}, {"order": "spins opposed in all of the Fe–Fe pairs at 5.38 Å and all at 5.64 Å", "energy_meV_per_magnetic_atom": -14.7}, {"order": "parallel spins", "energy_meV_per_magnetic_atom": 0}]}, "structure": {"cell": {"a": 5.384, "b": 9.32, "c": 5.604, "beta": 109.09}, "sites": [["Na", "2a", 0, 0, 0], ["Na", "2a", 0, 0.3163, 0], ["Na", "2a", 0, 0.6588, 0], ["Na", "2b", 0, 0.1578, 0.5], ["Fe", "2b", 0, 0.4909, 0.5], ["Pt", "2b", 0, 0.8253, 0.5], ["O", "4c", 0.2034, 0.6597, 0.708], ["O", "4c", 0.2485, 0.4731, 0.2914], ["O", "4c", 0.2433, 0.8413, 0.2931]], "relaxed_in": "r²SCAN+U (U = 2.5 eV on Fe)", "starting_structure": "a guess, made by putting other elements into another crystal's structure, and relaxing or resizing it with learned potentials"}, "ground_state": {"method": "r²SCAN+U", "program": "dft", "energy_above_hull_meV_per_atom": 16}, "notes_on_the_results": {"notes": ["By their coarse meshes of k-points, the list's energies can be several meV off.", "The magnetic order is undecided, since the lowest states are too close to rank with confidence. One of them has opposed spins and no net moment, and the values are for another.", "This is the lowest state found from 13 collinear starts. The list's distances and energies, per Fe, are from rougher runs with fewer k-points, on the structure relaxed from parallel spins. With the two compared states relaxed and with the full k-points, the best other state whose large spins aren't parallel lies 3.5 meV per Fe higher. The list leaves out further states, from −10.0 up.", "The electrons with a U may settle in several states, and this is the lowest that a search found in this cell.", "The ground state's Fermi level lies about 0.2 eV below a gap of about 2.0 eV, with 1 hole between them for every 12 atoms. It is a half-metal, with its gap in the minority spin.", "The crystal comes out as a metal with its U, which suits insulators: a U favours moments, and an order of charges or orbitals that would open a gap can be missed."]}}